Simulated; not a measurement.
{"formula": "YWN3", "space_group": "C2/c", "property": "lattice thermal conductivity", "of": {"temperature_K": 600}, "method": {"name": "the phonons' Boltzmann equation with three-phonon, four-phonon and isotope scattering, and wave-like tunnelling between branches, on forces from r²SCAN", "program": "The DFT code, phono3py 4.13 and FourPhonon 1.3, with our own scripts for the force constants", "known_error": "In our test of r²SCAN near 300 K on 44 crystals that are bonded in three dimensions, it lay typically 13% above single crystals' measured values and 50% above polycrystals', and one in ten was off by a factor of 2."}, "notes": ["The crystal is taken as perfectly ordered, and any mixing of its elements on one kind of site, as in a solid solution, would usually lower the conductivity, and greatly if their masses differ widely.", "The conductivity is a mean over directions, for the perfect lattice as it is at 0 K, whether or not that survives to this temperature.", "The force constants were fitted to the forces in 70 randomly displaced supercells, with Born charges found by perturbation theory with r²SCAN.", "The strongest bonds set the cubic forces' share, which says little of a loosely held atom.", "The carriers' medians are weighted by the heat that each mode carries, and that of the free path needn't be the product of the other two. These medians follow whichever modes still carry the heat, so more scattering can raise them.", "Branches are counted from the lowest at each wavevector.", "The phonons' mesh has 350 wavevectors, and a listed mode's share of the heat is that of all its equivalent wavevectors together. The modes nearest Γ also stand for the longer waves that the mesh misses, so their shares, and those of the lowest frequencies, depend on the mesh.", "Tunnelling between branches is in the conductivity, and is left out of the shares of the heat and of the medians.", "The grains' walls are taken to scatter every phonon. The values by axis within one grain have the bulk crystal's tunnelling.", "An element's sites are numbered in the order in which the structure lists them.", "Wavevectors q are in the reciprocal axes of the conventional cell.", "The values leave out spin–orbit coupling.", "The remaining notes are on the crystal's structure and ground state.", "The gap in r²SCAN is typically 20 to 30% too narrow, by our tests."], "caution": "The crystal's structure or ground state is in some doubt; see the notes after the results.", "structure": {"cell": {"a": 10.997, "b": 9.484, "c": 6.237, "beta": 111.24}, "sites": [["Y", "4e", 0, 0.0893, 0.25], ["Y", "4e", 0, 0.7059, 0.25], ["W", "8f", 0.2091, 0.4093, 0.2321], ["N", "8f", 0.1112, 0.1097, 0.6535], ["N", "8f", 0.133, 0.2417, 0.154], ["N", "8f", 0.143, 0.5011, 0.4436]], "relaxed_in": "r²SCAN", "starting_structure": "a calculated one from the Materials Project"}, "values": {"conductivity_W_per_m_K": 3.6, "conductivity_by_axis_W_per_m_K": {"a": 3.1, "b": 2.6, "c": 5.1}, "principal_conductivities_W_per_m_K": [2.6, 3.0, 5.2], "isotopically_pure_conductivity_W_per_m_K": 3.6, "conductivity_in_100_nm_grains_W_per_m_K": 2.9, "conductivity_by_axis_within_one_100_nm_grain_W_per_m_K": {"a": 2.5, "b": 2.1, "c": 4.1}, "frequency_below_which_heat_is_carried_in_100_nm_grains_cm-1": {"50%": 65, "90%": 192}, "percent_of_heat_by_the_lowest_three_branches_in_100_nm_grains": 62, "lattice_thermal_diffusivity_mm2_per_s": 1.5, "isochoric_heat_capacity_MJ_per_m3_K": 2.47, "heat_carriers": {"median_free_path_nm": 18, "median_speed_km_per_s": 2.6, "median_lifetime_ps": 6.5, "percent_of_heat_capacity_that_carries_half_the_heat": 1.2}, "frequency_below_which_heat_is_carried_cm-1": {"50%": 54, "90%": 164}, "percent_of_heat_by_frequency_cm-1": {"0 to 50": 44, "50 to 100": 34, "100 to 150": 10, "150 to 200": 4, "200 to 250": 1, "250 to 300": 1, "300 to 350": 1, "over 350": 5}, "percent_of_heat_by_branch": {"1": 26, "2": 25, "3": 19, "4": 5, "5": 3, "6": 2, "7 to 60": 21}, "modes_that_carry_the_most_heat": [{"branch": 3, "at": "q = (1/5, 0, 0)", "equivalent_wavevectors": 2, "frequency_cm-1": 33, "speed_km_per_s": 5.1, "lifetime_ps": 27, "percent_of_heat": 2.8}, {"branch": 3, "at": "q = (0, 1/5, 1/7)", "equivalent_wavevectors": 4, "frequency_cm-1": 54, "speed_km_per_s": 5.2, "lifetime_ps": 9.8, "percent_of_heat": 2.2}, {"branch": 3, "at": "q = (0, 0, 1/7)", "equivalent_wavevectors": 2, "frequency_cm-1": 48, "speed_km_per_s": 5.8, "lifetime_ps": 13, "percent_of_heat": 2.1}, {"branch": 1, "at": "q = (1/5, 1/5, 0)", "equivalent_wavevectors": 4, "frequency_cm-1": 21, "speed_km_per_s": 2.1, "lifetime_ps": 51, "percent_of_heat": 1.8}, {"branch": 2, "at": "q = (0, 1/5, 1/7)", "equivalent_wavevectors": 4, "frequency_cm-1": 30, "speed_km_per_s": 2.9, "lifetime_ps": 23, "percent_of_heat": 1.6}, {"branch": 2, "at": "q = (1/5, 1/5, −1/7)", "equivalent_wavevectors": 4, "frequency_cm-1": 32, "speed_km_per_s": 3.0, "lifetime_ps": 20, "percent_of_heat": 1.5}, {"branch": 2, "at": "q = (0, 0, 1/7)", "equivalent_wavevectors": 2, "frequency_cm-1": 22, "speed_km_per_s": 2.6, "lifetime_ps": 43, "percent_of_heat": 1.5}, {"branch": 1, "at": "q = (1/5, 0, −1/7)", "equivalent_wavevectors": 2, "frequency_cm-1": 23, "speed_km_per_s": 2.9, "lifetime_ps": 36, "percent_of_heat": 1.5}], "heat_capacity_weighted_anharmonic_linewidth_percent_of_frequency": 3.7, "cubic_forces_at_classical_thermal_displacements_percent_of_harmonic": 18, "four_phonon_percent_of_heat_carrying_phonons_scattering": 9, "tunnelling_percent_of_conductivity": 14}, "ground_state": {"method": "r²SCAN", "program": "dft", "energy_above_hull_meV_per_atom": 14, "magnetic_order": "none"}, "notes_on_the_results": {"notes": ["The direction of the lowest principal value lies along b.", "The conductivity would be 9% higher without four-phonon scattering, and 1% lower in the relaxation-time approximation.", "Our own correction for the longest sound waves, which phono3py's mesh samples poorly, gives 11% of the conductivity.", "Tunnelling isn't calculated again for the mean values without four-phonon scattering, with one isotope of each element and in grains, but is held at 0.50 W/(m K).", "By the fitted force constants, the lowest optical mode at Γ is 68 cm⁻¹, with 65% of its kinetic energy on W and 26% on Y (23% on Y2); and the lowest mode of the waves that double the cell, at the zone-boundary point q = (1, 0, 0), is 37 cm⁻¹, with 53% of its kinetic energy on W, 26% on Y (18% on Y2) and 21% on N (16% on N3). Under 40 cm⁻¹ the fit can be off by tens of cm⁻¹, and can hide a weak instability.", "A separate calculation of its harmonic spectrum, by frozen waves, found no imaginary mode at its own wavevectors.", "The remaining notes are on the crystal's structure and ground state.", "The crystal lies 14 meV per atom above another structure of this formula, one from our own calculations in space group Pnma."]}, "run_times": {"this_property": ["Drawing of randomly displaced supercells: 4 s on 4 vCPUs (AMD EPYC).", "r²SCAN single point, 58 runs: from 11 s (100 atoms, 2 k-points) to 30 s (100 atoms, 2×2×2 k-mesh) on 16 vCPUs (AMD EPYC), summing to 15 min.", "r²SCAN single point, 16 runs: from 22 s to 30 s (both of those: 60 atoms, 4 k-points) on 4 vCPUs (AMD EPYC), summing to 7.0 min.", "r²SCAN DFPT permittivity and Born charges with their ground state (20 atoms, 48 k-points, further k-points of its own for the field's response): 53 s on 4 vCPUs (Intel Xeon 6975P-C).", "phono3py and FourPhonon, phonon Boltzmann transport with three-phonon scattering and randomly sampled four-phonon processes, after a fit of force constants to given forces (20 atoms, 350 three-phonon q-points): 7.5 min on 16 vCPUs (AMD EPYC).", "Together these used 6.6 vCPU-hours."]}}